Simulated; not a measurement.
{"formula": "C9H11BrN2O4", "space_group": "P2_1", "property": "effective masses", "method": {"name": "r²SCAN+rVV10 without spin–orbit coupling or phonons, as the bare bands' conductivity masses, averaged over each edge's carriers at 300 K", "program": "The DFT code and BoltzTraP2 26.3.1"}, "notes": ["A carrier's mass is the harmonic mean over directions.", "The distance to the next band is the least at one k-point, among the states within 0.1 eV of the edge.", "A density-of-states mass gives the effective density of states at 300 K, and can lie under the conductivity mass where a band isn't parabolic.", "Values are capped at 50 mₑ. A heavier mass is only rough, and the interpolation's noise can make it far too light.", "Coordinates of k are in the reciprocal axes of the conventional cell.", "The remaining notes are on the crystal's structure and ground state.", "In a crystal of molecules, the gap in r²SCAN+rVV10 was typically 35 to 45% narrower than by G₀W₀ in our tests."], "caution": "Some of these results are doubtful; see the notes after them.", "structure": {"cell": {"a": 5.546, "b": 7.246, "c": 13.579, "beta": 92.55}, "sites": [["C", "2a", 0.0068, 0, 0.3454], ["C", "2a", 0.0704, 0.7808, 0.1348], ["C", "2a", 0.0925, 0.8014, 0.5994], ["C", "2a", 0.1116, 0.3759, 0.361], ["C", "2a", 0.1461, 0.6141, 0.6043], ["C", "2a", 0.2127, 0.0712, 0.3031], ["C", "2a", 0.2643, 0.2591, 0.3125], ["C", "2a", 0.2901, 0.9051, 0.142], ["C", "2a", 0.3796, 0.9494, 0.2479], ["H", "2a", 0.0246, 0.0379, 0.8299], ["H", "2a", 0.0328, 0.3534, 0.659], ["H", "2a", 0.0726, 0.1357, 0.1022], ["H", "2a", 0.1497, 0.5217, 0.3686], ["H", "2a", 0.2194, 0.0392, 0.01], ["H", "2a", 0.3052, 0.5607, 0.5703], ["H", "2a", 0.3726, 0.1696, 0.0929], ["H", "2a", 0.4251, 0.3145, 0.2806], ["H", "2a", 0.409, 0.8181, 0.2862], ["H", "2a", 0.4356, 0.8339, 0.1056], ["H", "2a", 0.4451, 0.5164, 0.7567], ["O", "2a", 0.1146, 0.6235, 0.1811], ["O", "2a", 0.1176, 0.3217, 0.9092], ["O", "2a", 0.2549, 0.0893, 0.5756], ["O", "2a", 0.397, 0.8592, 0.494], ["N", "2a", 0.2337, 0.0744, 0.0839], ["N", "2a", 0.2594, 0.9254, 0.5528], ["Br", "2a", 0.2727, 0.8247, 0.8814]], "relaxed_in": "r²SCAN+rVV10", "starting_structure": "a measured one from the Crystallography Open Database"}, "values": {"electron_mass_mₑ": 7.2, "electron_masses_by_direction_mₑ": {"along b": 4.3, "along a": 5.6, "normal to the ab plane": "over 50"}, "electron_density_of_states_mass_mₑ": 7.4, "effective_density_of_conduction_states_at_300_K_per_cm3": 5e+20, "conduction_bottom_at": "near k = (0.37, 0, 0.2)", "distance_to_the_next_conduction_band_eV": 0.0, "hole_mass_mₑ": 18, "hole_masses_by_direction_mₑ": {"along a": 8.7, "along b": 33, "normal to the ab plane": 42}, "hole_density_of_states_mass_mₑ": 12, "effective_density_of_valence_states_at_300_K_per_cm3": 1.1e+21, "valence_top_at": "zone-boundary point k = (0.5, 0, 0)", "distance_to_the_next_valence_band_eV": 0.0}, "ground_state": {"method": "r²SCAN+rVV10", "program": "dft", "energy_above_hull_meV_per_atom": 298, "magnetic_order": "none"}, "notes_on_the_results": {"notes": ["Electrons, whose edge lies at a point near k = (0.37, 0, 0.2): 4.31 mₑ along b, 5.62 along a and 150 normal to the ab plane, with a harmonic mean of 7.19. Their density-of-states mass, with all bands and valleys, is 7.38 mₑ. At the edge's own wavevector, the next band lies 0.14 eV higher. Among the states within 0.1 eV of the edge, that vertical distance falls to zero.", "HSE06 puts the valence top at zone-boundary point k = (0.5, 0, −0.5), so the holes' masses may differ from these.", "The remaining notes are on the crystal's structure and ground state.", "Its volume ends 7% smaller than in the measured structure from which it began. The calculation leaves out thermal and zero-point expansion."], "on_the_method": {"known_error": "We have no test on crystals of molecules or on bands as narrow as its electrons' and holes', whose masses depend strongly on the functional, and whose real carriers often hop as small polarons."}}, "run_times": {"this_property": ["r²SCAN+rVV10 single point with band energies, 6 runs (54 atoms, 16 k-points): from 10 s (bands at 1 k-point) to 1.8 min (bands at 320 k-points) on 16 vCPUs (AMD EPYC), summing to 5.9 min.", "BoltzTraP2, band interpolation and Boltzmann transport (54 atoms, 12 bands, 346 irreducible k-points): 6 s on 4 vCPUs (AMD EPYC).", "Together these used 95 vCPU-minutes."]}}